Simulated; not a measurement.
{"formula": "ZnZrNb2O8", "space_group": "P2", "property": "piezoelectric response", "method": {"name": "r²SCAN, from the Berry phases and stresses of strained cells, the Born charges and the vibrations at Γ, at 0 K", "program": "dft", "known_error": "In our tests of r²SCAN on three crystals like wurtzite, d₃₃ was 2 to 20% from the measured one, and a soft crystal's coefficients, or those whose electrons' and atoms' parts largely cancel, can be much further off."}, "notes": ["The coefficients are the independent ones of one domain, in Voigt's notation, with x along a and y in the plane of a and b. e is for a held strain, and d for a free crystal. Both change sign in the inverted crystal.", "The remaining notes are on the crystal's structure and ground state.", "In a wide-gap oxide of Ti, V, Nb, Ta, Mo or W, the gap in r²SCAN is typically 0 to 15% below the measured edge of absorption, by our tests."], "structure": {"cell": {"a": 4.822, "b": 5.733, "c": 5.06, "beta": 91.12}, "sites": [["Zn", "1a", 0, 0, 0], ["Zr", "1b", 0, 0.3766, 0.5], ["Nb", "1c", 0.5, 0.5244, 0], ["Nb", "1d", 0.5, 0.8899, 0.5], ["O", "2e", 0.233, 0.0843, 0.3406], ["O", "2e", 0.2424, 0.3191, 0.838], ["O", "2e", 0.2771, 0.5901, 0.3168], ["O", "2e", 0.285, 0.8039, 0.8114]], "relaxed_in": "r²SCAN", "starting_structure": "a calculated one from the Materials Project"}, "values": {"largest_longitudinal_e_C_per_m2": 1.89, "largest_longitudinal_d_pC_per_N": 24.9, "largest_shear_d_pC_per_N": 57.4, "size_of_hydrostatic_d_pC_per_N": 4.1, "largest_longitudinal_g_mV_m_per_N": 70.2, "largest_thickness_coupling_k2_percent": 5.3, "largest_shear_thickness_coupling_k2_percent": 18.3, "largest_clamped_film_e31f_C_per_m2": 2.29, "largest_harvesting_figure_GPa": 13.5, "e_C_per_m2": {"e14": -0.36, "e16": -1.03, "e21": -0.48, "e22": -0.72, "e23": -0.45, "e25": -0.86, "e34": -1.1, "e36": -0.69}, "d_pC_per_N": {"d14": -13.6, "d16": -40.6, "d21": 0.3, "d22": -4.6, "d23": 0.2, "d25": -10.8, "d34": -25.3, "d36": -32.9}, "elastic_constants_GPa": {"C11": 278, "C12": 131, "C13": 149, "C22": 210, "C23": 98.6, "C33": 290, "C44": 56.8, "C55": 86.1, "C66": 28.9, "C15": -1.3, "C25": -16.7, "C35": 9.2, "C46": -10.2}}, "ground_state": {"method": "r²SCAN", "program": "dft", "energy_above_hull_meV_per_atom": 17, "magnetic_order": "none"}, "notes_on_the_results": {"notes": ["The longitudinal e is largest in size along (x, y, z) = (0.54, 0.63, 0.56), at −1.89 C/m². Of that, 0.00 comes from the electrons with the atoms held, and −1.89 from the atoms' shifts, to which the vibration at 107 cm⁻¹ (47% Nb, 23% Zr, 19% Zn and 11% O, by kinetic energy) gives −1.07.", "A plate's most nearly longitudinal thickness vibration has a coupling k² of up to 5.3%, with the plate's normal along (x, y, z) = (0.49, 0.76, 0.43). Along it, the static permittivity with the cell held is 31.3, and the stiffness against stretching is 204 GPa. A shear thickness vibration's k² is up to 18.3%, with the normal along (x, y, z) = (0.87, 0.00, 0.50). Its motion is along (x, y, z) = (0.00, 1.00, 0.00), with an e of 1.51 C/m² in size and a stiffness at zero field of 27.0 GPa. The static permittivity along that normal is 42.2.", "In a film that its substrate holds in the plane, the transverse coefficient e₃₁,f, which is the charge on its faces for a stretch in the plane, is up to 2.29 C/m² in size, with the film's normal along (x, y, z) = (0.59, 0.40, 0.70). With that normal, e₃₁,f is +2.29 C/m² for a stretch along (x, y, z) = (−0.60, 0.80, 0.06), against +1.06 for one across that. Of the +2.29, −0.12 comes from the electrons with the atoms held, and +2.41 from the atoms' shifts, to which the vibration at 107 cm⁻¹ (47% Nb, 23% Zr, 19% Zn and 11% O, by kinetic energy) gives +1.91. The harvesting figure e₃₁,f²/ε is up to 13.5 GPa, with the normal along (x, y, z) = (0.58, 0.47, 0.67), where e₃₁,f is 2.26 C/m² in size and the film's relative permittivity is 42.9.", "In size, the largest longitudinal d is 24.9 pC/N, along (x, y, z) = (0.62, 0.62, 0.49). The largest voltage coefficient g of a plate with electrodes on its faces, which is d over the free crystal's permittivity, both along its normal, is 70.2 mV m/N, along (x, y, z) = (0.60, 0.71, 0.36). The largest shear coefficient of any cut is 57.4 pC/N in size, with the field along (x, y, z) = (0.81, 0.00, 0.59), and the shear in a plane that contains the field. The hydrostatic coefficient, which is the polarisation that an equal pressure on all sides gives, is 4.1 pC/N in size. For a field along the polar axis, in whichever sense gives the larger result, the least of the three principal strain coefficients is −5.2 pC/N."]}, "run_times": {"this_property": ["r²SCAN DFPT Γ-point phonons, permittivity and Born charges with their ground state (12 atoms, 72 k-points, further k-points of its own for the field's response): 29 s on 16 vCPUs (AMD EPYC).", "r²SCAN single point with Berry-phase polarisation, 9 runs (12 atoms, 5×5×5 k-mesh): 23 to 38 s each on 4 vCPUs (Intel Xeon), summing to 4.6 min.", "Together these used 26 vCPU-minutes."]}}